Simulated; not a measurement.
{"formula": "BaMo3O10", "space_group": "P2_1/c", "property": "point defect", "of": {"defect": "Nb on Mo's site", "site": ["Mo", "4e", 0.3296, 0.6473, 0.6348]}, "method": {"name": "HSE06 supercell at one k-point, with the atoms held where r²SCAN left them after a search in PBEsol, and corrected for its size", "program": "VASP 6.6.1, with our DFT code for the band gap and the permittivities, and pydefect 0.10.1 for the correction"}, "notes": ["VASP then ran HSE06 on five of the defect's structures and on the perfect cell, with the atoms held. Those are the states that were stable in r²SCAN or might become so, with any other spin that lay lowest in PBEsol but that neither of the two could hold, and the hybrid hasn't tested any other charge. The valence-band top is the perfect cell's highest level, moved by r²SCAN's step from its k-point to the true top, and the gap of 3.8 eV is HSE06's by our DFT code.", "Where Nb has a partly filled d or f shell, its levels are less sure, since its structures and spins come from semilocal functionals, and a hybrid too can misplace such a shell.", "This Nb has no valence electron left to give once the defect's charge is −1, so at +1 the further holes are on the host's atoms. Only the nearest neighbours are listed, so longer bonds may be left out.", "In such a compound of Mo, HSE06's gap may be too wide as well as too narrow, and the levels' depths err with it.", "The remaining notes are on the crystal's structure and ground state.", "The gap in r²SCAN is typically 20 to 30% too narrow, by our tests."], "caution": "Some of these results are doubtful; see the notes after them.", "values": {"host_band_gap_eV": 3.76, "stable_charges": null, "transition_levels": [{"charges": "+2/+1", "above_valence_band_eV": null, "below_conduction_band_eV": null}, {"charges": "+1/-1", "above_valence_band_eV": null, "below_conduction_band_eV": null}]}, "structure": {"cell": {"a": 7.064, "b": 7.571, "c": 15.137, "beta": 106.35}, "sites": [["Ba", "4e", 0.1779, 0.1278, 0.3165], ["Mo", "4e", 0.2818, 0.137, 0.6002], ["Mo", "4e", 0.3296, 0.6473, 0.6348], ["Mo", "4e", 0.3479, 0.6276, 0.4148], ["O", "4e", 0.1069, 0.1468, 0.6607], ["O", "4e", 0.111, 0.6113, 0.6617], ["O", "4e", 0.1466, 0.1297, 0.4877], ["O", "4e", 0.189, 0.6152, 0.3066], ["O", "4e", 0.1961, 0.6359, 0.4909], ["O", "4e", 0.3439, 0.6128, 0.1195], ["O", "4e", 0.3663, 0.1205, 0.1149], ["O", "4e", 0.4332, 0.6394, 0.9157], ["O", "4e", 0.4318, 0.1128, 0.929], ["O", "4e", 0.4954, 0.135, 0.7577]], "relaxed_in": "r²SCAN", "starting_structure": "a calculated one from the Alexandria database"}, "ground_state": {"method": "r²SCAN", "program": "our DFT code", "energy_above_hull_meV_per_atom": 6, "magnetic_order": "none"}, "notes_on_the_results": {"notes": ["Charges from +3 to −1 were calculated, in a supercell of 112 atoms whose images lie 10.4 Å apart. There, at one mean-value k-point, away from Γ, VASP relaxed 19 defect structures with PBEsol, and then, with r²SCAN, the best at each charge that the defect held. A relaxation stops, often at its first step in the second functional, once it is predicted to gain under 4 meV more in the first or 8 meV in the second, and that gain is counted. One that runs out of steps may have up to 50 meV left. The size correction (after Kumagai and Oba) uses a static permittivity of 10 to 39 by axis. Of three sites it is on the one that is lowest at a charge of −1, by 0.29 and 0.39 eV in PBEsol. Its other charges were started only there, and on another site its levels may differ.", "The study in r²SCAN has these doubts. At a charge of +1, but for the move of the valence-band top to HSE06's, holes are bound hardly more deeply than in the perfect crystal, if at all, and may lie on the host. So that charge isn't counted. Whether a charge more positive than −1 is stable isn't known, since that turns on an energy that this method can't give. The hybrid ran only on its structures, so a level beside a charge of +1 isn't settled here either.", "As the Fermi level rises through the gap, the defect's charge seems to go from +2 to +1, then −1. (+2/+1) isn't settled, and came out 1.34 eV above the valence-band top and 2.42 eV below the conduction-band bottom. (+1/−1) isn't settled, and came out 1.60 eV above the valence-band top and 2.17 eV below the conduction-band bottom. It takes more than one electron at once (negative U), and there the charge 0 lies 0.32 eV higher.", "Counting from the valence-band top, the study from r²SCAN's energies, in the same gap, has (+3/+2) at 0.27 eV; (+2/+1) at 1.34 eV; (+1/−1) at 1.46 eV. Not all of that study's levels are settled.", "At a charge of −1, it has 4 O at 1.81 to 2.10 Å, where Mo had 4 O at 1.73 to 2.08 Å. At a charge of +1, it has 6 O at 1.80 to 2.19 Å, where Mo had 6 O at 1.73 to 2.18 Å, and one O atom has moved 1.2 Å towards the defect's site, and two O have formed a bond of 1.46 Å. At a charge of +2, with one unpaired electron and 88% of the atoms' spin on two O, it has 5 O at 1.80 to 2.19 Å, where Mo had 6 O at 1.73 to 2.18 Å (of which 1 O is now 2.32 Å away), and lies 0.4 Å off the site, and one O atom has moved 1.4 Å towards the defect's site, and two O have formed a bond of 1.33 Å.", "At a charge of +3, HSE06 leaves a force of 2.7 eV/Å, net of any in the perfect cell, on an atom of a localised state that misses being stable by 0.26 eV, so that state might gain up to some tenths of an eV by relaxing."], "on_the_method": {"known_error": "Only two deep acceptors' levels were checked, which were 0.06 and 0.13 eV deeper than measured."}}, "run_times": {"this_property": ["Our DFT code, r²SCAN single point (56 atoms, 18 k-points): 12 s on 16 vCPUs (AMD EPYC).", "Our DFT code, HSE06 single point with band energies (56 atoms, 18 k-points, bands at 2 k-points): 11 min on 32 vCPUs (AMD EPYC).", "Our DFT code, r²SCAN single point with band energies (56 atoms, 24 k-points, bands at 4 k-points): 20 s on 16 vCPUs (AMD EPYC).", "Our DFT code, r²SCAN DFPT Γ-point phonons, permittivity and Born charges with their ground state (56 atoms, 24 k-points, further k-points of its own for the field's response): 6.3 min on 16 vCPUs (AMD EPYC).", "pydefect, finite-size charge corrections, 24 runs: 2 to 4 s each on 4 vCPUs, summing to 73 s.", "Its runs, timed or not, include those on the perfect crystal, and the semilocal search for the defect's structures."]}}